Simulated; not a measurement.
{"material": "amorphous Si₅₄La₃₈Sc₈ oxynitride with 22% N", "family": "silicate, aluminate and oxynitride glasses", "design": {"Al": 0, "Mg": 0, "Sr": 0, "La": 38, "Y": 0, "Sc": 8, "Ta": 0, "Ti": 0, "nitrogen": 22}, "nominal_atomic_percent": {"Si": 20.81, "La": 14.65, "Sc": 3.08, "O": 47.94, "N": 13.52}, "method": "A learned potential (a NEP fitted to r²SCAN) cooled 16 melts of about 399 atoms from 3822 K at 7 K/ps in LAMMPS. Anions were kept from pairing in the melts, and any percentage of N in the name is of the anions. The densities and neighbours are the potential's, at 300 K, over the 16 that stayed amorphous. The mean coordination counts the anions around a cation, which lie within 3.2 Å of La, 2.75 Å of Sc and 2.1 Å of Si, or 0.1 Å more for nitrogen. The neighbours are counted in the same way. The rest are means over small cells, which the potential quenched faster. r²SCAN in the DFT code relaxed the atoms without spin, in a cell whose volume the potential had set, and HSE06 was run on the result. A gap lies between a cell's highest filled and lowest empty levels at Γ, so tail and defect states count. The formation energy is from the elements' crystals and O₂ and N₂ molecules, with no correction. The quench is many orders of magnitude faster than any real melt's, and the glass has no hydrogen or pores, so a deposited film may be denser or lighter. This composition may crystallise, unmix or lose nitrogen when it is really melted.", "check_against_measurements": {"summary": "This method's density was compared with 56 measurements on bulk silicate, aluminate and oxynitride glasses, of which 23 were new after the potential's last refit. It was 4% low on average and 11% low at worst, in the only glass with Ta, and a change between two glasses was off by 3.7% (root mean square). Only one glass had Ti, and every one with nitrogen also had Mg, Sr, Sc, Y or La. The number density is the same quantity over the known mean mass, so it has the same errors. No deposited film was compared, and nor was any gap, formation energy or coordination number.", "properties": {"density": {"bar": "met", "least_change_taken_as_resolved": "8%"}, "number density": {"bar": "met", "least_change_taken_as_resolved": "8%"}}}, "density_g_per_cm3": {"mean": 4.377, "standard_error": 0.011}, "atoms_per_nm3": {"mean": 70.987, "standard_error": 0.177}, "mean_coordination": {"mean": 5.385, "standard_error": 0.012}, "formation_energy_ev_per_atom": {"mean": -2.862, "standard_error": 0.013}, "r2scan_gap_ev": {"mean": 3.392, "standard_error": 0.078}, "hse06_gap_ev": {"mean": 4.419, "standard_error": 0.068}, "each_glass_density_g_per_cm3": [4.349, 4.437, 4.445, 4.349, 4.39, 4.365, 4.363, 4.384, 4.317, 4.394, 4.442, 4.315, 4.397, 4.345, 4.322, 4.409], "neighbours": {"La": {"O": {"number": 5.959, "distance_angstrom": 2.58}, "N": {"number": 1.33, "distance_angstrom": 2.706}}, "Sc": {"O": {"number": 4.609, "distance_angstrom": 2.158}, "N": {"number": 1.086, "distance_angstrom": 2.271}}, "Si": {"O": {"number": 2.64, "distance_angstrom": 1.65}, "N": {"number": 1.361, "distance_angstrom": 1.714}}}, "small_cells": {"asked": 6, "relaxed": 6, "with_hse06": 6, "whose_relaxation_ended_early": 0, "with_crystalline_order": 0}, "run_times": ["a learned potential's quench at 7 K/ps in LAMMPS, 4 melts to a run, 4 runs (397 to 402 atoms): 4,119 to 4,234 s each on 4 vCPUs (AMD EPYC).", "a learned potential's quench of 6 small cells in LAMMPS (83 atoms): 225 s on 4 vCPUs (AMD EPYC).", "r²SCAN relaxation, 6 runs (78 to 83 atoms): 45 to 243 s each on 16 vCPUs (AMD EPYC, Intel Xeon).", "r²SCAN single point, 6 runs (78 to 83 atoms): 8 to 29 s each on 16 vCPUs (AMD EPYC, Intel Xeon).", "HSE06 single point, 6 runs (78 to 83 atoms): 25 to 48 s each on 16 vCPUs (Intel Xeon)."]}